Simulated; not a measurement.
{"formula": "SnSbSe4", "space_group": "C2/m", "property": "electric field gradients and quadrupole couplings", "method": {"name": "r²SCAN+rVV10", "program": "dft", "known_error": "In our tests on 74 crystals, 83 quadrupole couplings of various elements lay typically 10% from the measured ones, and within 25% four times in five, though small ones can be far off."}, "notes": ["The gradients are for atoms at rest. Vzz is the tensor's principal value of largest size. A coupling is the size of eQVzz/h, for the isotope's tabulated quadrupole moment Q (Stone, IAEA, INDC(NDS)-0833, 2021). A site's number counts its element's sites in the structure's order.", "Spin–orbit coupling is left out, which can move the gradients at and beside Sn and Sb. In our tests it moved some heavy elements' by next to nothing, and Bi's in Bi₂Se₃ by over half."], "caution": "Some of these results are doubtful; see the notes after them.", "values": {"sites": {"Sn": {"Vzz_1e21_V_per_m2": 0.25, "asymmetry": 0.88}, "Sb": {"Vzz_1e21_V_per_m2": 1.72, "asymmetry": 0.32, "Vzz_axis": "at 51° to its shortest bond (to Se)", "isotope": "121Sb", "quadrupole_coupling_size_MHz": 22.6, "highest_NQR_line_MHz": 6.65}, "Se1": {"Vzz_1e21_V_per_m2": -5.89, "asymmetry": 0.29}, "Se2": {"Vzz_1e21_V_per_m2": -7.89, "asymmetry": 0.34}}}, "structure": {"cell": {"a": 12.561, "b": 3.839, "c": 6.667, "beta": 100.13}, "sites": [["Sn", "2a", 0, 0, 0], ["Sb", "2d", 0, 0.5, 0.5], ["Se", "4i", 0.1317, 0, 0.3703], ["Se", "4i", 0.3706, 0, 0.1173]], "relaxed_in": "r²SCAN+rVV10", "starting_structure": "a calculated one from the Alexandria database"}, "ground_state": {"method": "r²SCAN+rVV10", "program": "dft", "energy_above_hull_meV_per_atom": 31, "magnetic_order": "none"}, "notes_on_the_results": {"notes": ["By Löwdin's projections, Sb's p orbital along the axis of Vzz holds 0.83 electrons, and the two across it 0.85 each on average. These counts move charge from anions to cations, so they compare only between sites with like neighbours, and to about 0.03 electron. In our tests an imbalance of under 0.2 electron followed the gradient poorly.", "At Sn, Se1 and Se2, a coarser mesh of k-points may change the gradient by up to a quarter, or by 0.04 × 10²¹ V/m² where it is small.", "Where the asymmetry is near 1, Vzz's sign and axis say little."]}, "run_times": {"this_property": ["r²SCAN+rVV10 single point with electric field gradients, 2 runs (6 atoms): 15 s (1,250 k-points) and 33 s (2,940 k-points) on 16 vCPUs (AMD EPYC).", "r²SCAN+rVV10 single point (6 atoms, 640 k-points): 16 s on 16 vCPUs (AMD EPYC).", "Together these used 17 vCPU-minutes."]}}